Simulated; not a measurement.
{"formula": "Mg3NbCo8", "space_group": "P3m1", "property": "magnetocrystalline anisotropy and orbital moments", "method": {"name": "r²SCAN with spin–orbit coupling, in the projected form, by second variation, summed by tetrahedra, without the spins' canting", "program": "dft", "known_error": "On 20 ferromagnetic metals in our tests, given their measured structures and orders, it had the measured easy direction for 16 and the anisotropy constant within a factor of two for 10, but another order can reverse its sign. r²SCAN has no unique form for spins that can tilt. On 60 random magnets with small cells, in the DFT code but with smearing, older PAW data and coarser k-meshes, the spin–orbit part in its multicollinear form, which we trust less, differed from the projected form's by a median of 21%, and had the other sign for 6."}, "notes": ["The anisotropy field is 2K/M, the magnetic hardness is √(K/μ₀M²), and the bound on the energy product is for a coercivity as large as that field.", "The anisotropy is for 0 K, and includes the dipolar energy. We haven't tested the orbital moments against measurements.", "An element's sites are numbered as they come in the structure.", "The remaining notes are on the crystal's structure and ground state.", "r²SCAN puts the magnetic metals Cr, Fe and Co too low in energy beside many of their compounds, so one that has been made can seem unstable, most of all where that element is among its competing phases.", "r²SCAN can give a metal moments that are too large, or that the real one lacks, and can choose the wrong order."], "values": {"anisotropy_constant_MJ_per_m3": 0.78, "anisotropy_energy_meV_per_magnetic_atom": 0.095, "easy_axis": "c", "direction_is_clear_of_the_k_point_error": true, "anisotropy_field_T": 2.2, "magnetic_hardness_parameter": 1.09, "bound_on_the_energy_product_kJ_per_m3": 164, "spin_magnetisation_T": 0.91, "orbital_moments_μB": {"spins along c": {"Nb": -0.015, "Co1": 0.1, "Co2": 0.107, "Co3": 0.087, "Co4": 0.086}, "spins along a": {"Nb": -0.009, "Co1": 0.086, "Co2": 0.081, "Co3": 0.083, "Co4": 0.086}}}, "structure": {"cell": {"a": 4.805, "c": 7.821}, "sites": [["Mg", "1a", 0, 0, 0], ["Mg", "1a", 0, 0, 0.3738], ["Mg", "1b", "1/3", "2/3", 0.4903], ["Nb", "1b", "1/3", "2/3", 0.8666], ["Co", "1c", "2/3", "1/3", 0.4368], ["Co", "1c", "2/3", "1/3", 0.9321], ["Co", "3d", 0.4977, 0.5023, 0.1804], ["Co", "3d", 0.8368, 0.1632, 0.6863]], "relaxed_in": "r²SCAN", "starting_structure": "a calculated one from the Alexandria database"}, "ground_state": {"method": "r²SCAN", "program": "dft", "energy_above_hull_meV_per_atom": 15, "magnetic_order": "ferromagnetic"}, "notes_on_the_results": {"notes": ["Spin–orbit coupling is added to the collinear state by second variation. In r²SCAN the spin moments within atomic spheres are Mg1 −0.07, Mg2 −0.10, Mg3 −0.08, Nb −0.44, Co1 1.86, Co2 1.75, Co3 1.83, Co4 1.71 μB. The magnetic atoms are taken to be those of Co1, Co2, Co3 and Co4.", "The easy axis is c. Spins at right angles to it, along a, cost 0.095 meV per magnetic atom more, so K = 0.78 MJ/m³, to within about 0.06 from the k-points and how they are summed.", "In meV per magnetic atom, the energy along a less that along c is made of +0.086 from spin–orbit coupling in second variation with smearing, +0.009 from removing the smearing and +0.000 from the dipolar fields between the atoms (without a sample's shape). Half the change in each element's spin–orbit energy is Mg +0.000, Nb −0.020, Co +0.105. That splits what two elements cause together equally between them, and would add up to the first part if second order were exact.", "Orbital moments are means over a site's atoms, projected on orthogonalised (Löwdin) atomic orbitals, in second variation, and positive where parallel to the atom's spin.", "The dipolar part is summed over the spin density of the run without spin–orbit coupling. It leaves out each atom's field on itself, taking an atom to be all the points that lie nearest to it.", "In its projected form, r²SCAN sees the spin density only along the direction that is being tested, so a tilt of the spins away from that direction has no exchange field. Symmetry lets the spins cant when they lie along some of these directions. The projected form leaves out the energy of that canting, which can exceed the whole anisotropy, and reverse its sign.", "The finest k-mesh has 2,304 points. The directions' energies are summed on it by tetrahedra, which have no smearing but converge more slowly with the k-mesh. The density, the spin and orbital moments and the elements' shares have a Gaussian smearing of 0.1 eV. The PAW data and the cutoff, of 561 eV, are the defaults of the DFT code."]}, "run_times": {"this_property": ["r²SCAN single point (12 atoms, 288 k-points, spin-polarised): 1.7 min on 4 vCPUs (Intel Xeon).", "NumPy and SciPy, dipolar sum over the spin density: 12 s on 4 vCPUs (Intel Xeon).", "r²SCAN single point with force-theorem magnetic anisotropy, continued from the converged state (12 atoms, 288 k-points, 2,304-point k-mesh for the non-self-consistent bands, spin-polarised): 16 min on 4 vCPUs (Intel Xeon).", "Together these used 73 vCPU-minutes."]}}